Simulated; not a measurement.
{"formula": "Co2FeGa", "space_group": "Fm-3m", "property": "thermal expansion", "method": {"name": "the quasi-harmonic approximation to first order (Grüneisen's relation), by finite displacements in r²SCAN", "program": "The DFT code for the forces and stresses, with our own scripts for the phonons and their sums", "known_error": "In our test of r²SCAN on 24 metals, mostly elements, the mean coefficient near 300 K was typically 10% from the measured one, and nine in ten were within 27%."}, "notes": ["The phonons are frozen waves at 3 special wavevectors, in supercells of up to 16 atoms, with the crystal pulled and pushed by up to 0.8%.", "The modes and the stiffness are kept as at 0 K, so above 300 K a real crystal's coefficient usually rises further than these do.", "The full quasi-harmonic approximation, which lets the crystal soften as it swells, is no surer than the first order. Here the full approximation takes each frequency as a straight line in the strain. In our test on seven cubic crystals, a fifth to a third of its rise over the first-order value came from that simplification.", "In our test, a finer set of wavevectors typically moved the Grüneisen parameter of a group of modes by under 0.1, but by up to 0.4, and its mean frequency by up to 6%.", "The listed modes are at the volume of 0 K, and their Grüneisen parameters are for pressure from all sides. A single mode's is less sure than a group's, above all at a low frequency.", "Left out are defects, melting and other changes of phase, and any anharmonicity beyond the modes' shift with strain.", "The spins are held in their order of 0 K at every temperature, so the change of volume as that order is lost, as in Invar, is left out too, as is their heat capacity.", "In our test the first-order coefficient in plain r²SCAN was 15% too low for Ti, and 11% for Cu.", "In our test of r²SCAN on magnetic metals, the mean coefficient was 1% too high for Fe, 18% too high for Co, 19% too low for Ni (against values from memory), and 2.4 times the measured one for Cr, which is near its Néel point.", "A mean coefficient is over the directions, and at one temperature unless a range is named. The bulk moduli are Reuss's bound. Those at 0 and 300 K are the static lattice's at those temperatures' volumes, so they have only the softening that comes from swelling. The modes are grouped by frequency, and their Grüneisen parameters are weighted by heat capacity. Those, the thermal pressures and any compliances are at the volume of 0 K with zero-point motion, and the mean coefficient is the thermal pressure over three times the modulus there.", "Wavevectors q are in the reciprocal axes of the conventional cell.", "The remaining notes are on the crystal's structure and ground state.", "r²SCAN can give a metal moments that are too large, or that the real one lacks, and can choose the wrong order."], "values": {"mean_linear_expansion_at_300_K_1e-6_per_K": 10.6, "mean_linear_expansion_by_temperature_1e-6_per_K": {"100 K": 5.5, "200 K": 9.3, "300 K": 10.6, "400 K": 11.1, "500 K": 11.4, "700 K": 11.9, "1000 K": 12.3, "1300 K": 12.7}, "mean_linear_expansion_from_300_to_1000_K_1e-6_per_K": 11.7, "fully_quasi_harmonic_expansion_at_300_K_1e-6_per_K": 11.2, "electrons_part_of_expansion_1e-6_per_K": 0.4, "mean_gruneisen_parameter_at_300_K": 1.83, "mean_frequency_by_third_of_the_modes_cm-1": {"lowest": 146, "middle": 222, "highest": 275}, "gruneisen_parameter_by_third_of_the_modes": {"lowest": 1.7, "middle": 1.7, "highest": 2.0}, "part_of_mean_expansion_by_third_of_the_modes_1e-6_per_K": {"lowest": 3.3, "middle": 3.3, "highest": 3.6}, "thermal_pressure_at_300_K_MPa_per_K": 6.1, "zero_point_swelling_percent_of_volume": 0.53, "volume_at_300_K_Å3_per_atom": 11.53, "density_at_300_K_g_per_cm3": 8.77, "static_bulk_modulus_GPa": 197, "bulk_modulus_at_0_K_GPa": 192, "bulk_modulus_at_300_K_GPa": 187, "heat_capacity_at_constant_pressure_at_300_K_J_per_K_mol_atoms": 23.4, "specific_heat_at_300_K_J_per_g_K": 0.385, "electrons_part_of_heat_capacity_J_per_K_mol_atoms": 0.3, "calculated_wavevectors": [{"at": "q = (1/2, 0, 0)", "percent_of_zone": 25.0, "modes_as_cm-1_and_gruneisen_parameter": [[115, 1.5], [115, 1.5], [148, 2.0], [173, 1.82], [173, 1.82], [209, 1.82], [234, 1.86], [254, 1.82], [254, 1.82], [281, 2.04], [281, 2.04], [287, 2.02]]}, {"at": "q = (1/2, 1/2, 0)", "percent_of_zone": 50.0, "modes_as_cm-1_and_gruneisen_parameter": [[95, 1.5], [140, 1.6], [156, 1.6], [184, 1.6], [213, 1.81], [227, 1.97], [228, 1.97], [243, 1.69], [246, 1.81], [278, 2.09], [279, 2.03], [280, 1.98]]}, {"at": "W", "percent_of_zone": 25.0, "modes_as_cm-1_and_gruneisen_parameter": [[145, 1.6], [160, 1.9], [160, 1.9], [187, 1.37], [204, 1.6], [208, 1.56], [208, 1.56], [229, 1.42], [271, 2.21], [286, 2.03], [286, 2.03], [287, 1.92]]}]}, "measured": ["Measured: volume 11.80 Å³/atom (diffraction)."], "structure": {"cell": {"a": 5.671}, "sites": [["Co", "8c", 0.25, 0.25, 0.25], ["Fe", "4a", 0, 0, 0], ["Ga", "4b", 0.5, 0.5, 0.5]], "relaxed_in": "r²SCAN", "starting_structure": "a measured one from the Crystallography Open Database"}, "ground_state": {"method": "r²SCAN", "program": "dft", "energy_above_hull_meV_per_atom": 0, "magnetic_order": "ferromagnetic"}, "notes_on_the_results": {"notes": ["The wavevectors were chosen by the learned potential PET-OMat, which gives 10.3 × 10⁻⁶/K for the mean coefficient, on a structure that the potential relaxed and DFT didn't. In our tests such a set typically missed a denser one's mean coefficient by 1%, and one time in ten by 4%.", "No mode at these wavevectors has a negative Grüneisen parameter.", "In DFT the crystal has no imaginary mode at the wavevectors that were calculated for these numbers, near the volume that zero-point motion gives it. The electrons are smeared by 0.25 eV, which can hide an instability that comes from states near the Fermi level. The crystal is stable throughout the zone in the learned potential PET-OMat, on a structure that the potential relaxed and DFT didn't.", "A separate calculation of its harmonic spectrum, by frozen waves, found no imaginary mode at its own wavevectors."]}, "run_times": {"this_property": ["The learned potential PET-OMat, relaxation, and quasi-harmonic phonons in supercells (4-atom unit cell): 36 s on 4 vCPUs (AMD EPYC).", "r²SCAN single point, 6 runs (4 atoms, 14×14×14 k-mesh, spin-polarised): 14 to 21 s each on 4 vCPUs (AMD EPYC), summing to 1.7 min.", "r²SCAN single point, 10 runs (16 atoms, spin-polarised): from 35 s to 56 s (both of those: 128 k-points) on 16 vCPUs (AMD EPYC), summing to 7.3 min.", "Together these used 2.1 vCPU-hours."]}}